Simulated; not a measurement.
{"formula": "CaAlF5", "space_group": "C2/c", "property": "band gap under pressure", "method": {"name": "r²SCAN, from cells of slightly less and more volume with the shape and atoms relaxed, at 0 K", "program": "dft", "known_error": "In our tests of r²SCAN on nine mostly stiff crystals without moments, the gap's dE/d ln V was on average 1.0 eV from the measured one and its dE/dP 7 meV per GPa, though a soft crystal's error per GPa can be many times that."}, "notes": ["The remaining notes are on the crystal's structure and ground state.", "The gap of a halide in r²SCAN is typically 25 to 35% too narrow, by our tests."], "values": {"gap_slope_with_pressure_meV_per_GPa": 66.1, "gap_slope_with_log_volume_eV": -5.59, "least_direct_gap_slope_with_log_volume_eV": -5.59, "hydrostatic_bulk_modulus_GPa": 84.7}, "structure": {"cell": {"a": 8.722, "b": 6.311, "c": 7.324, "beta": 114.95}, "sites": [["Ca", "4e", 0, 0.4553, 0.25], ["Al", "4a", 0, 0, 0], ["F", "4e", 0, 0.0598, 0.25], ["F", "8f", 0.0123, 0.2836, 0.9725], ["F", "8f", 0.2219, 0.0188, 0.6139]], "relaxed_in": "r²SCAN", "starting_structure": "a measured one from the Crystallography Open Database"}, "ground_state": {"method": "r²SCAN", "program": "dft", "energy_above_hull_meV_per_atom": 5, "band_gap_eV": 8.21, "magnetic_order": "none"}, "notes_on_the_results": {"notes": ["With 2% less and more volume (steps of 0.02 in ln V), and the shape and atoms relaxed, the pressure changes by +1.75 and −1.64 GPa, which is a bulk modulus of 84.7 GPa. Each 1% of volume changes a by 0.26%, b by 0.38% and c by 0.34%, and the angles too.", "The r²SCAN gap changes by +112 meV when squeezed and by −111 meV when stretched, so dE/d ln V is −5.59 eV and dE/dP is 66.1 meV per GPa.", "The gap stays direct, so the least direct gap has nearly the same slope."]}, "run_times": {"this_property": ["r²SCAN relaxation in a fixed cell, 7 runs (14 atoms, 245 k-points): from 8 s (1 step) to 17 s (4 steps) on 16 vCPUs, summing to 93 s.", "r²SCAN single point with band energies, 3 runs (14 atoms, bands at 61 k-points): from 11 s (60 k-points) to 14 s (63 k-points) on 4 vCPUs (AMD EPYC), summing to 37 s.", "Together these used 27 vCPU-minutes."]}}